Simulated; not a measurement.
{"formula": "DyTmO2(CN2)", "space_group": "P3m1", "property": "effective masses", "method": {"name": "r²SCAN without spin–orbit coupling or phonons, as the bare bands' conductivity masses, averaged over each edge's carriers at 300 K", "program": "Our DFT code and BoltzTraP2 26.3.1", "known_error": "We have no test with 4f electrons in the core, and in our tests against HSE06 with spin–orbit coupling, r²SCAN's mean masses were 8% off for the electrons of 12 semiconductors and 13% off for the holes of nine, which were mostly too light."}, "notes": ["A carrier's mass is the harmonic mean over directions.", "The distance to the next band is the least at one k-point, among the states within 0.1 eV of the edge.", "Real 4f levels, which are left out, can lie within the gap, and then take the place of a band edge.", "The remaining notes are on the crystal's structure and ground state.", "Dy and Tm are calculated as trivalent, with their 4f electrons held in the core, so those moments and levels are left out. Their PAW files are pslibrary's, regenerated with an added f projector that was set by agreement with VASP.", "Tm's empty 4f level may really lie below the conduction band, and narrow the gap.", "The gap in r²SCAN is usually too narrow, unless a real 4f level lies inside it."], "values": {"electron_mass_mₑ": 0.71, "electron_masses_by_direction_mₑ": {"in the ab plane": 0.59, "along c": 1.2}, "electron_density_of_states_mass_mₑ": 0.73, "effective_density_of_conduction_states_at_300_K_per_cm3": 1.6e+19, "conduction_bottom_at": "Γ", "distance_to_the_next_conduction_band_eV": 1.2, "hole_mass_mₑ": 2.9, "hole_masses_by_direction_mₑ": {"in the ab plane": 2.7, "along c": 3.5}, "hole_density_of_states_mass_mₑ": 7.9, "effective_density_of_valence_states_at_300_K_per_cm3": 5.6e+20, "valence_top_at": "Γ", "distance_to_the_next_valence_band_eV": 0.0}, "structure": {"cell": {"a": 3.668, "c": 8.119}, "sites": [["Dy", "1a", 0, 0, 0], ["Tm", "1b", "1/3", "2/3", 0.3528], ["C", "1c", "2/3", "1/3", 0.6748], ["O", "1a", 0, 0, 0.2823], ["O", "1b", "1/3", "2/3", 0.0775], ["N", "1c", "2/3", "1/3", 0.5238], ["N", "1c", "2/3", "1/3", 0.8259]], "relaxed_in": "r²SCAN", "starting_structure": "a calculated one from the Open Quantum Materials Database"}, "ground_state": {"method": "r²SCAN", "program": "our DFT code", "energy_above_hull_meV_per_atom": 2, "magnetic_order_without_4f_moments": "none"}, "run_times": {"this_property": ["Our DFT code, r²SCAN single point with band energies, 6 runs (7 atoms, 108 k-points): from 6 s (bands at 1 k-point) to 16 s (bands at 320 k-points) on 4 vCPUs, summing to 71 s.", "BoltzTraP2, band interpolation and Boltzmann transport (7 atoms, 3 bands, 562 irreducible k-points): 8 s on 4 vCPUs (AMD EPYC).", "Together these used 5.3 vCPU-minutes."]}}